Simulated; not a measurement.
{"material": "amorphous Si₈₂Al₁₈ oxynitride with 23% N", "nominal_atomic_percent": {"Al": 6.63, "N": 14.52, "O": 48.62, "Si": 30.22}, "how_its_cells_were_made": "The learned potential PET-MAD-S 1.6 cooled 6 melts of about 102 atoms (starting temperature 3900 to 4400 K) at 86 to 96 K/ps, with its pressure corrected to DFT's, to 45% of their starting temperature, and then to 300 K in a few ps. VASP, in r²SCAN+rVV10 without spin, then relaxed each glass's atoms and volume at 0 K. Springs kept the hot anions from pairing. So fast a quench leaves more disorder than a real glass has, and the composition may really crystallise or unmix.", "cell": "Number 5 of 6. One cell's values scatter about the glass's.", "atoms_in_the_cell": {"Al": 7, "N": 15, "O": 50, "Si": 31}, "structure": {"method": "A learned potential's quench, last relaxed in r²SCAN+rVV10 by our DFT code.", "cubic_cell_side_angstrom": 10.827, "positions_angstrom": {"Al": [[7.47, 2.45, 7.34], [0.02, 8.1, 0.03], [4.53, 9.81, 7.32], [1.84, 5.49, 4.84], [2.77, 4.76, 2.16], [3.11, 6.38, 9.9], [2.62, 9.2, 9.32]], "N": [[7.83, 2.7, 10.05], [3.36, 2.11, 9.15], [8.79, 6.76, 8.54], [5.2, 3.27, 0.11], [2.34, 7.49, 8.75], [4.32, 3.79, 2.79], [10.21, 2.21, 5.15], [1.8, 10.48, 8.28], [4.4, 9.52, 9.11], [6.12, 5.59, 4.33], [8.09, 9.97, 2.37], [0.6, 7.91, 1.81], [7.69, 3.52, 5.88], [9.02, 8.48, 10.71], [0.69, 8.34, 6.51]], "O": [[10.62, 2.11, 10.49], [7.48, 0.82, 6.99], [3.88, 10.4, 3.96], [7.77, 1.58, 3.88], [6.73, 1.37, 1.4], [5.83, 0.88, 9.62], [8.84, 3.93, 3.48], [9.74, 4.35, 9.2], [5.59, 6.96, 2.16], [9.79, 3.93, 1.08], [3.36, 4.8, 9.33], [1.8, 10.5, 2.25], [8.16, 9.94, 5.19], [6.74, 5.2, 9.64], [3.86, 1.26, 2.01], [10.44, 0.02, 6.79], [9.49, 2.21, 7.94], [2.04, 8.59, 4.15], [4.08, 0.8, 7.33], [1.43, 3.85, 4.68], [1.1, 5.19, 2.31], [4.9, 3.99, 5.6], [8.26, 9.37, 7.9], [5.87, 2.83, 7.95], [3.38, 9.13, 6.26], [10.1, 8.84, 4.09], [0.39, 5.87, 7.69], [1.62, 9.17, 10.83], [3.21, 6.04, 0.98], [6.62, 5.67, 7.08], [8.13, 0.06, 10.59], [2.43, 6.26, 6.24], [6.39, 9.08, 0.27], [9.42, 6.17, 2.32], [6.02, 9.52, 6.59], [4.83, 8.02, 4.35], [6.39, 7.66, 8.81], [7.53, 7.81, 3.84], [1.3, 2.01, 7.2], [0.65, 2.49, 2.48], [3.43, 8.52, 1.82], [7.35, 4.58, 1.3], [2.85, 3.36, 0.78], [0.47, 6.62, 4.28], [2.03, 1.37, 4.22], [3.29, 5.66, 3.82], [0.12, 6.46, 10.24], [4.59, 7.35, 10.55], [9.32, 1.42, 1.81], [10.57, 8.92, 8.83]], "Si": [[10.4, 2.46, 1.28], [3.62, 3.47, 10.12], [8.98, 8.43, 8.97], [3.57, 8.99, 4.7], [1.55, 6.99, 7.36], [5.51, 8.55, 9.82], [2.46, 1.16, 8.0], [1.86, 9.0, 1.64], [8.78, 4.7, 2.07], [6.06, 7.16, 3.74], [0.58, 8.23, 4.82], [4.33, 2.73, 1.56], [7.06, 1.24, 10.6], [0.84, 2.49, 4.13], [4.64, 4.7, 4.14], [6.43, 4.69, 5.8], [7.94, 0.87, 2.44], [9.49, 2.82, 9.52], [7.16, 6.27, 8.49], [10.21, 5.86, 8.94], [2.89, 0.52, 3.11], [4.27, 7.25, 1.34], [7.95, 9.49, 0.65], [8.49, 9.12, 3.85], [6.78, 3.99, 10.7], [4.92, 1.68, 8.53], [7.49, 10.1, 6.66], [0.48, 9.69, 7.55], [10.58, 1.64, 6.74], [0.19, 6.47, 2.56], [8.6, 2.8, 4.63]]}}, "density": {"method": "The volume that VASP's r²SCAN+rVV10 gave after the learned potential's quench.", "known_error": "It was 4% from the measured density (root mean square) in 45 oxide glasses and dense films.", "g_per_cm3": 2.71}, "thermal_conductivity": {"method": "Calculated by the harmonic theory of Allen and Feldman, in r²SCAN+rVV10 without spin, by our plane-wave PAW DFT code. That relaxed the cell's atoms again at its volume, to 0.003 eV/Å, and found its force constants by perturbation theory, at 500 eV and Γ. They were interpolated to 4×4×4 wavevectors, with the long-ranged forces of the Born charges. A mode's diffusivity sums its couplings to the others by the heat flux, and we gave that sum's delta function a Gaussian's standard deviation of 1.6 meV, which is four spacings of the lower half of the modes. The modes have Bose–Einstein statistics, and the structure is frozen at every temperature. Anharmonicity, the long free paths of sound waves, any electrons' heat and a film's interfaces are left out.", "known_error": "It usually reads low, and it failed its check on films. For about 55 bulk oxide glasses at room temperature, it gave a median 0.8 of the measured value, and 0.65 to 1.1 for eight in ten. About a quarter of those were measured as diffusivities, which we multiplied by our own heat capacities. For 19 oxide and nitride films the median was 0.8 too, but that range was 0.5 to 1.6, and it predicted the changes between one laboratory's films no better than assuming none. In–Zn and In–Ga–Zn oxides read 0.45 to 0.75, and no oxide of Hf or Zr could be checked. Other temperatures are nearly unchecked, and the cold values can be much lower still, as Si₃N₄'s was at 100 K.", "at_300_k_w_per_m_k": 1.1, "along_x_y_and_z_at_300_k_w_per_m_k": [1.04, 1.11, 1.14], "by_temperature_w_per_m_k": {"100 K": 0.47, "150 K": 0.705, "200 K": 0.877, "250 K": 1.0, "300 K": 1.1, "400 K": 1.23, "500 K": 1.31, "600 K": 1.36}}, "dielectric_response": {"method": "Perturbation theory in r²SCAN+rVV10 by our DFT code, on a shifted 2×2×2 mesh, with the ions' part from the harmonic modes at Γ. One soft mode can dominate that part in a cell.", "known_error": "These weren't themselves checked against measurements. In 356 oxide cells both constants were a median 2% above those of a method in VASP, whose static constant erred by about 25% against measured oxides. That one was 1.6 to 1.8 times too high for five of nine films with much La or Zr, and only 0.4 to 0.6 of the four highest measured constants, those of Nb₂O₅, SrTa₂O₆, LaLuO₃ and a bismuth borate.", "electronic_dielectric_constant": 2.73, "static_dielectric_constant": 5.82, "mean_born_charges_e": {"Al": 2.68, "N": -2.1, "O": -1.78, "Si": 3.28}}, "run_times": ["r²SCAN+rVV10 relaxation, perturbation theory with a field and Allen–Feldman sums in our DFT code (103 atoms): 410 s on 16 vCPUs (AMD EPYC)."]}